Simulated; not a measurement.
{"formula": "KPO3", "space_group": "P2_1/c", "property": "point defect", "of": {"defect": "Na on K's site", "site": ["K", "4e", 0.2282, 0.082, 0.8784]}, "method": {"name": "r²SCAN supercell at one k-point, searched from several starting structures in PBEsol, corrected for its size, and set against HSE06's band edges", "program": "VASP 6.6.1, with our DFT code for the band edges and the permittivity, and pydefect 0.10.1 for the correction"}, "notes": ["O₂ is taken as no richer than at 1000 K and 1 bar, and all else is at 0 K.", "An electron that might trap itself beside it wasn't sought. Only the nearest neighbours are listed, so longer bonds may be left out. HSE06 often makes so wide a gap too narrow, by a few tenths of an eV or, in the widest, by over 2 eV, so levels may lie further from one edge or both than is given, and one just inside the true gap may be missed. The edges' error also passes into the formation energies of charged states, and of those with a shallow or localised carrier.", "The remaining notes are on the crystal's structure and ground state.", "The gap in r²SCAN is typically 20 to 30% too narrow, by our tests."], "caution": "Some of these results are doubtful; see the notes after them.", "values": {"host_band_gap_eV": 7.04, "stable_charges": [0], "transition_levels": [], "formation_energy_with_fermi_level_at_valence_band_top_eV": {"0": 0.06}, "formation_energy_with_fermi_level_in_mid_gap_eV": 0.06, "growth_for_these_energies": {"favours_the_defect": "most", "chemical_potentials_from_elements_at_0_K_eV": {"Na": -3.24, "K": -3.39}, "in_equilibrium_with": ["solid KNaP₂O₆ (structure by analogy)"]}}, "structure": {"cell": {"a": 7.371, "b": 11.976, "c": 11.913, "beta": 114.96}, "sites": [["K", "4e", 0.0746, 0.1425, 0.4198], ["K", "4e", 0.2282, 0.082, 0.8784], ["K", "4e", 0.3056, 0.744, 0.9002], ["P", "4e", 0.2495, 0.171, 0.1769], ["P", "4e", 0.2825, 0.5715, 0.6541], ["P", "4e", 0.3914, 0.5549, 0.1638], ["O", "4e", 0.1037, 0.2379, 0.2045], ["O", "4e", 0.1526, 0.6617, 0.6644], ["O", "4e", 0.1614, 0.045, 0.1437], ["O", "4e", 0.2727, 0.5484, 0.0278], ["O", "4e", 0.2846, 0.5737, 0.2439], ["O", "4e", 0.3175, 0.2096, 0.0824], ["O", "4e", 0.36, 0.5768, 0.5576], ["O", "4e", 0.439, 0.1505, 0.3094], ["O", "4e", 0.4678, 0.5553, 0.79]], "relaxed_in": "r²SCAN", "starting_structure": "a measured one from the Crystallography Open Database"}, "ground_state": {"method": "r²SCAN", "program": "our DFT code", "energy_above_hull_meV_per_atom": 0, "magnetic_order": "none"}, "notes_on_the_results": {"notes": ["Charges from +2 to −2 were calculated, in a supercell of 120 atoms whose images lie 11.9 Å apart. There, at one mean-value k-point, away from Γ, VASP relaxed 17 defect structures with PBEsol, and then, with r²SCAN, the best at each charge that the defect held. A relaxation stops, often at its first step in the second functional, once it is predicted to gain under 4 meV more in the first or 8 meV in the second, and that gain is counted. One that runs out of steps may have up to 50 meV left. The size correction (after Kumagai and Oba) uses a static permittivity of 4.8 to 5.5 by axis. Of three sites it is on the one that is lowest at a charge of 0, by 0.10 and 0.14 eV in PBEsol. Its other charges were started only there, and on another site its levels may differ.", "Aligned by the mean electrostatic potential, HSE06's valence-band top lies 0.84 eV below r²SCAN's, and its conduction-band bottom 0.29 eV above r²SCAN's, whose gap is 5.90 eV with the supercell's settings. Unless it is said below, a deep level stays put while those edges move, so its depth changes by that edge's shift.", "At a charge of 0, it has 6 O at 2.34 to 3.34 Å, where K had 7 O at 2.60 to 3.16 Å (of which 1 O is now 3.07 Å away), and lies 0.3 Å off the site. At a charge of +1 the defect has the localised hole. It is shared by two O, which close from 2.58 to 2.34 Å and hold 52% and 43% of its orbital.", "The following capture's numbers are only for information, and aren't settled, since the energy of one of its two charges isn't. At a charge of +1 the defect can capture an electron from the conduction-band bottom, which frees 5.64 eV. The atoms then move, by 3.8 amu^½ Å in mass-weighted distance, and give 1.54 eV to phonons, so the emission peaks at 4.10 eV. Of that relaxation, 0.39 eV is the correction for the cell's size, mostly for the ions' polarisation beyond it. The motion and its forces are only those within the cell. By the forces that set off that motion, the phonons' mean energy is 79 meV, and so the Huang–Rhys factor is 20. That makes the band 0.82 eV wide at half its height in the cold, and 0.86 eV at 300 K. The two states' parabolas cross 2.7 eV up, which is the classical barrier to capture without light. Any error in HSE06's gap passes into these energies.", "A hole traps itself beside it by 1.40 eV, and in the perfect crystal by 1.29 eV, so the defect hardly binds it, and the energy and levels at a charge of +1 aren't counted.", "These numbers aren't settled, and are only for information. With the Fermi level at the valence-band top, the formation energy came out at −1.34 eV at a charge of +1. A localised carrier's energy is from an orbital of the distorted cell without it, and moves with its band edge from r²SCAN to HSE06. Counted from the valence-band top, the runs put the level (+1/0) at 1.40 eV.", "Another form of this crystal is 5 meV per atom lower, so this one may be unstable to a distortion that this supercell can't hold."], "on_the_method": {"known_error": "This sort of defect wasn't checked systematically, but donors' levels deeper than 0.1 eV were 0.4 eV from measured ones on average, and anion vacancies' 0.6 eV; formation energies were 0.5 eV off for Schottky and Frenkel pairs, nearly all in halides, and a like calculation of neutral oxygen vacancies was 0.8 eV off."}}, "run_times": {"this_property": ["Our DFT code, r²SCAN single point (60 atoms, 12 k-points): 10 s on 16 vCPUs (Intel Xeon).", "Our DFT code, HSE06 single point with band energies (60 atoms, 6 k-points, bands at 1 k-point): 5.4 min on 32 vCPUs (AMD EPYC).", "Our DFT code, r²SCAN single point with band energies (60 atoms, 24 k-points, bands at 4 k-points): 31 s on 16 vCPUs (Intel Xeon).", "Our DFT code, r²SCAN DFPT Γ-point phonons, permittivity and Born charges with their ground state (60 atoms, 12 k-points, further k-points of its own for the field's response): 4.8 min on 16 vCPUs (Intel Xeon).", "pydefect, finite-size charge corrections, 20 runs: 2 to 4 s each on 4 vCPUs, summing to 60 s.", "Its runs, timed or not, include those on the perfect crystal, and any on an element, but not those behind its hull of competing phases."]}}